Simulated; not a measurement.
{"formula": "Zr8Fe2Rh", "space_group": "C2/m", "property": "relaxed structure and formation energy", "method": {"name": "r²SCAN", "program": "dft", "known_error": "On magnetic metals in our tests, it missed measured formation enthalpies by 0.08 eV per atom and volumes by 2% on average. Its competing phases and elements may have used any of our builds. Put on one zero, their energies agreed within 0.13 meV per atom in nine of ten, but about one magnetic run in fifty ended in another state."}, "notes": ["A learned potential took the relaxation's first steps, and DFT finished it. No distortion of lower symmetry was looked for, except any that an order of spins or orbitals brings, so the crystal may be unstable against one.", "The hull is built from a list of measured and predicted phases of these elements, in the same method. Most of those were relaxed by a learned potential and then loosely by DFT, which in a few left the potential's cell as it was.", "In our tests the cohesive energies of 22 transition metals missed by 0.4 eV per atom on average, and a compound carries its elements' errors in proportion.", "The states at the Fermi level are averaged over about 0.1 eV.", "A label such as Zr1 counts that element's sites, in the structure's order.", "The formation energy is relative to ω-Zr (lower in r²SCAN than its usual form), ferromagnetic bcc Fe and fcc Rh.", "Our list of phases has no other structure of this formula, so none was compared.", "r²SCAN puts the magnetic metals Cr, Fe and Co too low in energy beside many of their compounds, so one that has been made can seem unstable, most of all where that element is among its competing phases. In our tests, the formation energies of CoSb, Co₂P, Zr₂Co, HfCo₂, FeGe, FeSi and Cr₃Si lay about 0.1 to 0.2 eV per atom above measured ones, but those of Pt's alloys with Cr or Fe (CrPt₃, FePt, FePt₃ and Fe₃Pt) lay about as far below.", "r²SCAN can give a metal moments that are too large, or that the real one lacks, and can choose the wrong order."], "values": {"formation_energy_eV_per_atom": -0.103, "energy_above_hull_meV_per_atom": 113, "cohesive_energy_eV_per_atom": 5.58, "band_gap_eV": 0.0, "states_at_fermi_level_per_eV_per_atom": 0.69, "unenhanced_sommerfeld_coefficient_mJ_per_K2_per_mol_of_atoms": 1.63, "density_g_per_cm3": 7.19, "volume_Å3_per_atom": 19.83, "magnetic_order": "antiferromagnetic", "kind_of_order_is_decided_in_this_method": true, "net_moment_μB_per_formula_unit": 0.0, "dimensions_of_bonding": 3, "is_polar": false, "nearest_neighbours_Å": {"Zr–Fe": 2.32, "Zr–Rh": 2.77}, "neighbours": {"Zr1": "1 Rh at 2.77 Å, 2 Fe at 2.85 Å and 10 Zr at 3.03 to 3.49 Å", "Zr2": "3 Fe (1 at 2.47 and 2 at 2.84 Å), 1 Rh at 2.90 Å and 10 Zr at 2.98 to 3.63 Å", "Zr3": "1 Fe at 2.64 Å and 11 Zr at 2.98 to 3.63 Å [3 more Fe at 3.39 to 3.44 Å]", "Zr4": "1 Fe at 2.32 Å, 2 Rh at 2.83 Å and 10 Zr at 3.10 to 3.63 Å", "Fe": "7 Zr at 2.32 to 2.85 Å", "Rh": "8 Zr (2 at 2.77, 4 at 2.83 and 2 at 2.90 Å) [cube]"}, "lowest_mixture_of_other_formulas": [{"formula": "Zr", "share_of_atoms": 0.424}, {"formula": "Zr7Rh3", "space_group": "P6_3mc", "share_of_atoms": 0.303, "formation_energy_eV_per_atom": -0.532, "structure_is_from": "Alexandria"}, {"formula": "ZrFe2", "space_group": "Fd-3m", "share_of_atoms": 0.273, "formation_energy_eV_per_atom": -0.199, "structure_is_from": "the Materials Project"}], "energy_above_that_mixture_meV_per_atom": 113}, "structure": {"cell": {"a": 16.553, "b": 4.692, "c": 5.984, "beta": 110.15}, "sites": [["Zr", "4i", 0.0941, 0, 0.4836], ["Zr", "4i", 0.1778, 0, 0.0214], ["Zr", "4i", 0.2997, 0, 0.6549], ["Zr", "4i", 0.4696, 0, 0.2242], ["Fe", "4i", 0.3334, 0, 0.2546], ["Rh", "2a", 0, 0, 0]], "relaxed_in": "r²SCAN", "before_relaxation": {"source": "a calculated one from the Alexandria database", "space_group": "C2/m", "cell": {"a": 16.672, "b": 4.652, "c": 6.036, "beta": 109.84}, "sites": [["Zr", "4i", 0.0946, 0, 0.4835], ["Zr", "4i", 0.1777, 0, 0.0151], ["Zr", "4i", 0.2984, 0, 0.6555], ["Zr", "4i", 0.4703, 0, 0.2256], ["Fe", "4i", 0.3325, 0, 0.2581], ["Rh", "2a", 0, 0, 0]]}}, "run_times": {"relaxation_and_ground_state": ["The learned potential PET-OMat, first guess at the structure, which DFT may not use (11 atoms): 8 s on 4 vCPUs (Intel Xeon).", "r²SCAN single point, 2 runs (11 atoms): 17 s (200 k-points, light settings) and 27 s (48 k-points, spin-polarised) on 4 vCPUs (AMD EPYC).", "r²SCAN single point, 26 runs (spin-polarised): from 10 s (11 atoms, 240 k-points, light settings) to 71 s (22 atoms, 128 k-points, light settings) on 16 vCPUs (AMD EPYC), summing to 14 min.", "r²SCAN relaxation, 3 runs (spin-polarised): from 40 s (11 atoms, 200 k-points, 7 steps) to 83 s (22 atoms, 240 k-points, 7 steps) on 16 vCPUs (AMD EPYC), summing to 2.9 min.", "r²SCAN single point with band energies (22 atoms, 240 k-points, bands at 162 k-points, spin-polarised): 1.9 min on 16 vCPUs (AMD EPYC).", "Together these used 5.0 vCPU-hours."]}}